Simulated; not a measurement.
{"formula": "VFe3Ga", "space_group": "Cmcm", "property": "electric field gradients and quadrupole couplings", "method": {"name": "r²SCAN", "program": "dft", "known_error": "In our tests on 74 crystals, none a known magnet or with a U, 83 quadrupole couplings lay typically 10% from the measured ones, but small ones can be far off, and in four salts with nearly degenerate d orbitals Fe's Mössbauer splittings were mostly 1.6 to 3 times too large."}, "notes": ["The gradients are for atoms at rest. Vzz is the tensor's principal value of largest size. A coupling is the size of eQVzz/h, for the isotope's tabulated quadrupole moment Q (Stone, IAEA, INDC(NDS)-0833, 2021). A site's number counts its element's sites in the structure's order.", "At V, Fe1, Fe2 and Fe3, a coarser mesh of k-points may change the gradient by up to a quarter, or by 0.04 × 10²¹ V/m² where it is small.", "The gradients are those of the magnetic state, whose order, uneven filling of the orbitals or slight distortion can give a site a gradient or an asymmetry that the structure's symmetry forbids. Where it makes a site's atoms differ, the largest is given. An NQR line leaves out the hyperfine field of that order, which would split it.", "The remaining notes are on the crystal's structure and ground state.", "r²SCAN puts the magnetic metals Cr, Fe and Co too low in energy beside many of their compounds, so one that has been made can seem unstable, most of all where that element is among its competing phases.", "r²SCAN can give a metal moments that are too large, or that the real one lacks, and can choose the wrong order."], "caution": "The crystal's structure or ground state is in some doubt; see the notes after the results.", "values": {"sites": {"V": {"Vzz_1e21_V_per_m2": -0.76, "asymmetry": 0.16, "isotope": "51V", "quadrupole_coupling_size_MHz": 0.957, "highest_NQR_line_MHz": 0.205}, "Fe1": {"Vzz_1e21_V_per_m2": 2.38, "asymmetry": 0.36}, "Fe2": {"Vzz_1e21_V_per_m2": -1.46, "asymmetry": 0.04}, "Fe3": {"Vzz_1e21_V_per_m2": -1.19, "asymmetry": 0.38}, "Ga": {"Vzz_1e21_V_per_m2": 0.21, "asymmetry": 0.34, "Vzz_axis": "along a", "isotope": "69Ga", "quadrupole_coupling_size_MHz": 0.852, "highest_NQR_line_MHz": 0.434}}}, "structure": {"cell": {"a": 4.217, "b": 13.99, "c": 4.202}, "sites": [["V", "4c", 0, 0.1522, 0.25], ["Fe", "4c", 0, 0.5452, 0.25], ["Fe", "4c", 0, 0.7497, 0.25], ["Fe", "4c", 0, 0.9538, 0.25], ["Ga", "4c", 0, 0.353, 0.25]], "relaxed_in": "r²SCAN", "starting_structure": "a calculated one from the Alexandria database"}, "ground_state": {"method": "r²SCAN", "program": "dft", "energy_above_hull_meV_per_atom": 29, "magnetic_order": "ferrimagnetic", "kind_of_order_is_decided_in_this_method": false}, "notes_on_the_results": {"notes": ["By Löwdin's projections, Ga's p orbital along the axis of Vzz holds 1.03 electrons, and the two across it 1.02 each on average. These counts move charge from anions to cations, so they compare only between sites with like neighbours, and to about 0.03 electron. In our tests an imbalance of under 0.2 electron followed the gradient poorly.", "The remaining notes are on the crystal's structure and ground state.", "The magnetic order is undecided, since the lowest states are too close to rank with confidence."]}, "run_times": {"this_property": ["r²SCAN single point with electric field gradients, 2 runs (10 atoms, spin-polarised): 90 s (1,500 k-points) and 2.8 min (3,234 k-points) on 16 vCPUs (AMD EPYC).", "r²SCAN single point (10 atoms, 720 k-points, spin-polarised): 47 s on 16 vCPUs (AMD EPYC).", "Together these used 81 vCPU-minutes."]}}